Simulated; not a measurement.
{"material": "amorphous SiO₂/largely crystalline HfO₂ with an oxide layer of 50% Pb and 50% Sr", "family": "dipole layers between amorphous silica and largely crystalline hafnia", "design": {"dopant": "Sr", "codopant": "Pb", "share": 50}, "added_cations_1e14_per_cm2": {"Pb": 3.63, "Sr": 3.63}, "method": "Learned potentials made this structure. NEP89 quenched the two films, and PET-MAD relaxed them, and then, with every mass set to 25 u, melted the middle of the stack at 5000 K, held it at 3200 K for 4.5 ps, cooled it to 1400 K in 9 ps and then to 100 K, and relaxed it. r²SCAN at 500 eV (PAW, Γ point, dipole correction) then relaxed it for up to 12 steps, towards 0.12 eV/Å. Atoms tagged 0 stayed where the potentials put them, and those tagged 2 moved as one body. The undoped stacks' and crystalline oxides' values were calculated beforehand in the DFT code, with the same PAW files. A threshold shift is the vacuum step of a blank, which is the same stack with a layer of HfO₂, less this stack's.", "check_against_measurements": "This method missed its check: for six elements, differences between mean shifts were 0.32 V off, where 0.25 was allowed and predicting no change gives 0.44. That supports a large change's direction, and not its size. The other quantities are unchecked. No measured shift was compared for Pb. Measured with Sr alone, in other stacks: the most negative of five caps of unknown dose (Kirsch et al., Applied Physics Letters, 2008), whose shifts were 0.25 to 0.6 V in size (Sivasubramani et al., VLSI Symposium 2007).", "limits": "There is no silicon channel, gate metal or fixed charge, and the layer was put at the interface by hand. The potentials have no explicit long-range electrostatics. PET-MAD's energies favour large dipoles more than r²SCAN's do, so it probably exaggerates differences between layers. The slab's free faces can set its gap. The melt's height is fixed by an assumed volume for each oxide, which the added thickness mostly repeats.", "note": "This is one small glass. Its step scatters from glass to glass by 0.6 to 1.2 V, depending on the layer, so only the mean of many is a prediction. A state's shares are as the DFT code divides it among the atoms, and another division would give other shares.", "zero_of_the_shifts": "The blank only adds HfO₂ to HfO₂, which should shift nothing, yet its vacuum step lies 0.26 ± 0.05 V from that of the stack with no layer, for an unknown cause. So the zero of these shifts is unsure by about that much, and those from the blank were mostly more negative than the measured ones.", "threshold_shift_of_all_cells_V": {"mean": -1.064, "standard_error": 0.081, "cells": 126, "mean_from_the_stack_with_no_layer": -0.791}, "r2SCAN": {"vacuum_step_hafnia_less_silica_eV": 1.259, "slab_gap_eV": 2.373, "highest_filled_state_shares": {"Si": 0.0, "O": 0.72, "Hf": 0.04, "Pb": 0.24, "Sr": 0.0}, "lowest_empty_state_shares": {"Si": 0.32, "O": 0.65, "Hf": 0.0, "Pb": 0.01, "Sr": 0.02}, "threshold_shift_V": -2.802, "largest_force_left_eV_per_angstrom": 0.085, "dopants": {"Pb": {"effective_coordination_number": 3.55, "oxygen_bond_angstrom": 2.301, "share_of_its_oxygens_on_Si": 0.15, "share_of_its_oxygens_on_Hf": 0.85}, "Sr": {"effective_coordination_number": 4.71, "oxygen_bond_angstrom": 2.51, "share_of_its_oxygens_on_Si": 0.6, "share_of_its_oxygens_on_Hf": 0.4}}, "Si_O_Si_bridges": 43, "oxygens_on_one_Si": 9, "O_O_bonds": 0}, "structure_from_the_learned_potentials": {"cell_angstrom": [10.5, 10.5, 29.0], "elements": "Si O Si Si Si O O O O Si O O Si O O O O O Si O O Si O O Si Si O Si O Si O O O O Si O O Si O Si O O O Si Si O Si Si Si O Si O O O Si O O O O O O O O Si O O O O O Si O O Hf O Hf O O O O O O Hf O O O Hf Hf O Hf O O Hf Hf Hf O O Hf O Hf O O Hf Hf Hf O Hf O O O Hf O O Hf Hf Hf O O O O O O Hf O O Hf O O O O O O O O O O Hf O O Hf Hf O O O O O Pb Sr O Sr O Pb O O Sr O Pb O Sr O Pb", "tags": "0000100111000100000111001101100111011011100001101100001110011011110010002212121222122121222221112111211221222211221221211221112222211111121111111111111111111111", "positions_angstrom": [[8.664, 9.329, 6.05], [10.185, 8.838, 5.989], [7.684, 6.596, 5.903], [7.259, 2.282, 8.329], [7.95, 8.807, 11.383], [2.057, 10.131, 5.971], [5.978, 1.662, 7.535], [2.504, 5.81, 11.222], [4.539, 7.402, 11.74], [2.74, 2.344, 8.929], [9.453, 3.037, 5.056], [3.985, 9.291, 7.446], [4.941, 5.082, 6.076], [10.186, 10.494, 9.171], [10.035, 4.465, 7.305], [1.264, 8.725, 8.035], [8.048, 9.364, 7.57], [1.68, 3.224, 8.102], [7.469, 8.053, 8.37], [1.883, 1.521, 16.551], [3.558, 7.327, 9.29], [2.756, 0.13, 16.433], [6.226, 5.941, 5.56], [8.746, 0.332, 5.44], [5.202, 4.342, 9.001], [3.845, 6.439, 10.615], [8.416, 2.32, 7.214], [9.19, 0.789, 10.233], [4.108, 3.16, 9.218], [5.539, 1.998, 5.99], [4.389, 0.881, 5.719], [10.422, 5.958, 12.046], [1.299, 8.967, 10.803], [7.864, 1.382, 9.534], [3.386, 0.126, 6.761], [2.179, 1.853, 10.37], [0.504, 4.969, 9.735], [2.026, 5.938, 5.924], [8.731, 10.21, 11.341], [4.883, 9.029, 11.59], [6.694, 3.683, 8.961], [6.88, 1.986, 5.067], [7.811, 8.13, 5.302], [4.512, 8.522, 8.748], [0.859, 4.606, 8.219], [10.061, 1.947, 10.921], [1.046, 2.1, 11.574], [1.22, 8.806, 6.413], [1.024, 5.132, 11.26], [4.992, 5.316, 10.294], [9.922, 4.499, 5.676], [8.8, 5.603, 5.281], [1.813, 5.718, 7.525], [5.887, 7.891, 8.229], [9.679, 6.83, 13.217], [1.239, 3.682, 11.956], [6.468, 9.047, 11.994], [4.932, 5.23, 7.68], [3.539, 5.602, 5.458], [4.005, 9.898, 12.533], [1.954, 9.222, 16.315], [0.9, 5.006, 5.16], [4.784, 9.486, 10.022], [0.803, 9.369, 9.416], [7.938, 8.129, 9.906], [8.595, 7.781, 12.408], [4.967, 3.49, 5.766], [1.839, 7.519, 5.671], [0.268, 7.644, 14.04], [8.409, 1.913, 5.643], [7.998, 6.759, 7.518], [3.024, 1.074, 8.004], [6.209, 5.277, 22.418], [7.32, 3.527, 22.127], [4.656, 0.021, 19.775], [10.042, 0.024, 21.93], [0.756, 3.601, 18.324], [7.651, 1.778, 23.941], [6.867, 1.865, 16.433], [4.842, 1.774, 23.893], [10.041, 3.52, 21.926], [3.544, 0.024, 23.516], [4.922, 7.776, 15.262], [2.072, 0.023, 22.124], [7.322, 0.029, 22.128], [1.932, 8.788, 18.592], [0.957, 1.774, 22.407], [5.969, 5.35, 20.318], [0.959, 8.774, 22.409], [2.4, 8.775, 23.939], [2.4, 1.777, 23.933], [8.797, 3.524, 23.514], [0.959, 5.273, 22.408], [9.797, 3.532, 19.816], [8.66, 1.829, 20.068], [0.773, 7.028, 18.276], [6.21, 8.778, 22.416], [3.272, 3.501, 18.093], [9.802, 7.002, 19.775], [0.815, 0.034, 18.538], [4.793, 0.027, 21.933], [4.654, 7.081, 19.815], [2.025, 5.271, 18.586], [8.796, 0.026, 23.516], [7.653, 5.275, 23.944], [1.883, 1.843, 18.623], [10.094, 1.775, 23.886], [4.843, 5.276, 23.892], [2.071, 7.024, 22.126], [6.206, 1.777, 22.417], [5.75, 6.55, 18.044], [8.593, 0.295, 18.11], [3.545, 7.023, 23.518], [3.542, 3.524, 23.516], [9.73, 0.048, 19.782], [10.04, 7.023, 21.926], [4.843, 8.774, 23.889], [3.287, 7.132, 18.196], [2.4, 5.274, 23.938], [3.401, 8.846, 19.983], [5.945, 1.791, 20.275], [8.799, 7.025, 23.517], [7.653, 8.781, 23.943], [0.667, 1.868, 20.28], [4.6, 3.486, 19.803], [3.466, 5.263, 19.97], [4.792, 7.025, 21.933], [10.095, 5.272, 23.883], [4.792, 3.524, 21.934], [2.072, 3.526, 22.121], [10.095, 8.77, 23.885], [5.239, 4.968, 15.455], [0.705, 8.67, 20.271], [5.904, 8.711, 20.199], [3.426, 1.744, 19.947], [4.373, 6.461, 16.503], [0.719, 5.305, 20.239], [7.321, 7.028, 22.133], [7.237, 1.811, 18.483], [7.292, 5.199, 18.71], [3.773, 0.42, 15.206], [8.73, 8.728, 19.776], [5.97, 3.594, 18.381], [8.651, 6.569, 17.994], [5.911, 2.007, 13.828], [3.251, 3.436, 15.814], [3.874, 1.703, 12.851], [8.738, 6.006, 14.219], [1.839, 9.366, 13.612], [8.475, 3.6, 18.202], [7.093, 3.429, 14.996], [1.438, 1.182, 12.786], [8.661, 5.27, 20.207], [10.351, 6.391, 16.141], [5.911, 0.2, 18.269], [6.074, 0.195, 15.174], [2.424, 5.472, 16.432], [6.358, 6.671, 13.802], [3.31, 0.006, 18.002], [7.356, 8.869, 17.964]]}, "structure_after_r2SCAN": {"cell_angstrom": [10.5, 10.5, 29.0], "elements": "Si O Si Si Si O O O O Si O O Si O O O O O Si O O Si O O Si Si O Si O Si O O O O Si O O Si O Si O O O Si Si O Si Si Si O Si O O O Si O O O O O O O O Si O O O O O Si O O Hf O Hf O O O O O O Hf O O O Hf Hf O Hf O O Hf Hf Hf O O Hf O Hf O O Hf Hf Hf O Hf O O O Hf O O Hf Hf Hf O O O O O O Hf O O Hf O O O O O O O O O O Hf O O Hf Hf O O O O O Pb Sr O Sr O Pb O O Sr O Pb O Sr O Pb", "tags": "0000100111000100000111001101100111011011100001101100001110011011110010002212121222122121222221112111211221222211221221211221112222211111121111111111111111111111", "positions_angstrom": [[8.664, 9.329, 6.05], [10.185, 8.838, 5.989], [7.684, 6.596, 5.903], [7.259, 2.282, 8.329], [8.03, 8.798, 11.36], [2.057, 10.131, 5.971], [5.978, 1.662, 7.535], [2.508, 5.8, 11.211], [4.451, 7.506, 11.735], [2.737, 2.341, 8.938], [9.453, 3.037, 5.056], [3.985, 9.291, 7.446], [4.941, 5.082, 6.076], [10.204, 10.503, 9.171], [10.035, 4.465, 7.305], [1.264, 8.725, 8.035], [8.048, 9.364, 7.57], [1.68, 3.224, 8.102], [7.469, 8.053, 8.37], [1.948, 2.145, 16.481], [3.551, 7.335, 9.272], [2.768, 0.731, 16.406], [6.226, 5.941, 5.56], [8.746, 0.332, 5.44], [5.191, 4.362, 9.022], [3.828, 6.485, 10.632], [8.416, 2.32, 7.214], [9.211, 0.814, 10.227], [4.095, 3.179, 9.207], [5.539, 1.998, 5.99], [4.389, 0.881, 5.719], [10.448, 5.902, 12.124], [1.322, 8.91, 10.784], [7.884, 1.404, 9.521], [3.386, 0.126, 6.761], [2.168, 1.816, 10.345], [0.506, 4.974, 9.737], [2.026, 5.938, 5.924], [8.696, 10.253, 11.308], [4.932, 9.096, 11.572], [6.68, 3.685, 8.95], [6.88, 1.986, 5.067], [7.811, 8.13, 5.302], [4.512, 8.522, 8.748], [0.859, 4.606, 8.219], [10.079, 1.963, 10.918], [1.072, 2.057, 11.589], [1.22, 8.806, 6.413], [1.031, 5.112, 11.279], [4.979, 5.359, 10.29], [9.922, 4.499, 5.676], [8.8, 5.603, 5.281], [1.813, 5.718, 7.525], [5.887, 7.891, 8.229], [9.841, 6.934, 13.264], [1.291, 3.65, 11.932], [6.527, 8.931, 11.955], [4.932, 5.23, 7.68], [3.539, 5.602, 5.458], [4.185, 10.092, 12.497], [1.97, 9.817, 16.331], [0.9, 5.006, 5.16], [4.832, 9.505, 9.988], [0.81, 9.363, 9.427], [7.999, 8.115, 9.88], [8.804, 7.883, 12.379], [4.967, 3.49, 5.766], [1.839, 7.519, 5.671], [0.51, 7.663, 14.043], [8.409, 1.913, 5.643], [7.998, 6.759, 7.518], [3.024, 1.074, 8.004], [6.275, 5.907, 22.354], [7.386, 4.157, 22.064], [4.714, 0.648, 19.704], [10.108, 0.655, 21.866], [0.797, 4.251, 18.229], [7.717, 2.408, 23.878], [6.957, 2.487, 16.337], [4.908, 2.404, 23.83], [10.107, 4.15, 21.862], [3.61, 0.654, 23.453], [4.596, 8.235, 15.036], [2.138, 0.654, 22.061], [7.388, 0.659, 22.065], [1.963, 9.382, 18.539], [1.023, 2.404, 22.343], [6.03, 5.979, 20.246], [1.025, 9.404, 22.346], [2.466, 9.405, 23.876], [2.465, 2.407, 23.869], [8.862, 4.154, 23.451], [1.024, 5.903, 22.344], [9.848, 4.167, 19.755], [8.707, 2.478, 19.999], [0.809, 7.604, 18.198], [6.275, 9.408, 22.352], [3.327, 4.11, 18.073], [9.854, 7.623, 19.725], [0.862, 0.66, 18.493], [4.859, 0.657, 21.87], [4.712, 7.705, 19.76], [2.091, 5.891, 18.588], [8.862, 0.657, 23.453], [7.719, 5.905, 23.88], [1.94, 2.462, 18.581], [10.16, 2.405, 23.823], [4.909, 5.906, 23.829], [2.137, 7.654, 22.062], [6.272, 2.408, 22.354], [5.781, 7.174, 17.961], [8.626, 0.904, 18.065], [3.611, 7.653, 23.454], [3.608, 4.154, 23.453], [9.778, 0.684, 19.728], [10.105, 7.653, 21.862], [4.908, 9.404, 23.826], [3.315, 7.717, 18.152], [2.466, 5.904, 23.875], [3.464, 9.466, 19.899], [6.01, 2.404, 20.197], [8.864, 7.655, 23.454], [7.718, 9.411, 23.88], [0.72, 2.515, 20.205], [4.667, 4.094, 19.764], [3.533, 5.882, 19.945], [4.857, 7.655, 21.87], [10.16, 5.902, 23.819], [4.857, 4.155, 21.871], [2.138, 4.156, 22.058], [10.16, 9.4, 23.822], [5.362, 5.553, 15.478], [0.762, 9.269, 20.198], [5.973, 9.342, 20.1], [3.475, 2.356, 19.906], [4.344, 7.002, 16.454], [0.777, 5.922, 20.184], [7.387, 7.658, 22.07], [7.301, 2.446, 18.414], [7.326, 5.816, 18.642], [3.822, 0.876, 15.186], [8.79, 9.35, 19.741], [6.015, 4.206, 18.314], [8.676, 7.188, 17.935], [5.943, 2.345, 13.756], [3.418, 3.987, 15.81], [3.86, 1.889, 12.92], [8.813, 6.272, 14.308], [2.289, 9.29, 13.927], [8.545, 4.245, 18.098], [7.116, 3.879, 14.756], [1.473, 1.131, 12.78], [8.707, 5.889, 20.138], [10.328, 6.437, 16.256], [5.934, 0.862, 18.147], [6.154, 0.704, 15.292], [2.5, 5.996, 16.371], [6.486, 7.157, 13.973], [3.341, 0.646, 17.958], [7.403, 9.451, 17.971]]}, "run_times": ["melt and quench of 2 cells with the learned potential PET-MAD, 64 runs (160 atoms): 3,573 to 6,079 s each on 4 vCPUs (AMD EPYC, Intel Xeon).", "r²SCAN relaxation, 128 runs (160 atoms): 104 to 586 s each on 16 vCPUs (AMD EPYC, Intel Xeon).", "HSE06 single point, 4 runs (160 atoms): 405 to 635 s each on 16 vCPUs (AMD EPYC)."]}